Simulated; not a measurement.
{"formula": "InIrSe3", "space_group": "C2", "property": "Mössbauer parameters", "of": {"nucleus": "193Ir"}, "method": {"name": "r²SCAN+rVV10", "program": "dft", "known_error": "These runs use's own PAW data, which differ from the ground state's."}, "notes": ["Spin–orbit coupling is left out, which can move the gradients at and beside In and Ir. In our tests it moved some heavy elements' by next to nothing, and Bi's in Bi₂Se₃ by over half.", "Where the asymmetry is near 1, the signs and Vzz's axis say little.", "The remaining notes are on the crystal's structure and ground state.", "The ground state's two gaps alone don't show whether spin–orbit coupling has inverted the bands."], "caution": "The crystal's structure or ground state is in some doubt; see the notes after the results.", "structure": {"cell": {"a": 6.529, "b": 11.382, "c": 6.728, "beta": 108.92}, "sites": [["In", "2a", 0, 0, 0], ["In", "2b", 0, 0.8531, 0.5], ["Ir", "2a", 0, 0.3427, 0], ["Ir", "2a", 0, 0.6808, 0], ["Se", "4c", 0.2164, 0.5055, 0.2134], ["Se", "4c", 0.2444, 0.693, 0.7832], ["Se", "4c", 0.2462, 0.3245, 0.7799]], "relaxed_in": "r²SCAN+rVV10", "starting_structure": "a calculated one from the Alexandria database"}, "values": {"sites": {"Ir1": {"isomer_shift_mm_per_s": -0.9, "quadrupole_splitting_mm_per_s": 2.56, "Vzz_1e21_V_per_m2": 16.6, "asymmetry": 0.12, "Vzz_axis": "at 78° to its shortest bond (to Se)"}, "Ir2": {"isomer_shift_mm_per_s": -0.91, "quadrupole_splitting_mm_per_s": -2.67, "Vzz_1e21_V_per_m2": -15.7, "asymmetry": 0.81, "Vzz_axis": "towards a neighbouring Se"}}, "mean_isomer_shift_mm_per_s": -0.91}, "ground_state": {"method": "r²SCAN+rVV10", "program": "dft", "energy_above_hull_meV_per_atom": 63, "magnetic_order": "none"}, "notes_on_the_results": {"notes": ["The parameters are for atoms at rest. Velocities are for the γ ray of 73 keV. The splitting has the sign of eQVzz, for the ground level's tabulated quadrupole moment Q of +751 mb (Stone, IAEA, INDC(NDS)-0833, 2021). A site's number counts its element's sites in the structure's order.", "By Löwdin's projections in the DFT code, Ir1's d orbitals hold 7.91 electrons, and dxy + dx²−y² − (dxz + dyz)/2 − dz² is +0.02, with z along the axis of Vzz; Ir2's d orbitals hold 7.93 electrons, and dxy + dx²−y² − (dxz + dyz)/2 − dz² is −0.01, with z along the axis of Vzz. These counts move charge from anions to cations, so they compare only between sites with like neighbours, and to about 0.03 electron. A positive imbalance makes Vzz more positive, but uneven p orbitals, which aren't counted, often outweigh it.", "The isomer shift is against Ir metal, from the density at the nucleus by a straight line that is fitted to the measured shifts of 7 sites. So few sites make the known error itself unsure, and five of them are complex ions, which we calculated in salts of our own choice.", "The remaining notes are on the crystal's structure and ground state.", "In r²SCAN+rVV10, a gap as narrow as this crystal's is often half the real one, or less."]}, "run_times": {"this_property": ["r²SCAN+rVV10 single point with electric field gradients (10 atoms, 180 k-points): 73 s on 4 vCPUs (Intel Xeon).", "r²SCAN+rVV10 single point (10 atoms, 180 k-points): 28 s on 16 vCPUs (Intel Xeon).", "Together these used 12 vCPU-minutes."]}}